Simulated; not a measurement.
{"formula": "Ta3CoAl2C", "space_group": "Fd-3m", "property": "optical response and colour of a metal", "method": {"name": "r²SCAN", "program": "dft", "known_error": "In our tests on 21 metals, its reflectance near 633 nm missed the measured one by 4 percentage points in the median, but by 19 to 28 in copper, TiN and AuAl₂, and in an earlier test by 38 in VN."}, "notes": ["The spectrum is that of independent particles, without local fields or spin–orbit coupling. The free electrons' damping isn't calculated, but taken as 0.1 eV. The transitions between bands are smeared by 0.1 eV, and their lifetimes, which would smooth peaks and dips, are left out.", "A reflectance is a flat surface's at normal incidence, and the colour is that of its mirror reflection in daylight. They and ε are means over polarisations. The film is free-standing and has that mean ε, and the sunlight is AM1.5G. The sphere is far smaller than the wavelength, and a value for a range is a mean over photon energy.", "The lowest plasmon is taken as the first energy at which ε₁ rises through zero with an ε₂ under 2, or under 5 if that zero is sharp. The strongest peak of energy loss can lie far higher. Over 8 eV ε₁ often grazes zero, so the plasmon can be many eV wide, and another zero could have counted. Its energy hasn't been tested against measurement."], "values": {"unscreened_plasma_energy_of_free_electrons_eV": 2.31, "lowest_plasmon_eV": 20.54, "interband_onset_eV": null, "reflectance_percent": {"450 nm": 49, "550 nm": 53, "633 nm": 56, "650 nm": 56}, "permittivity_at_633_nm": {"ε1": 2.4, "ε2": 25}, "interband_ε2": {"0.5 eV": 66, "0.75 eV": 62, "1 eV": 38, "1.25 eV": 23, "1.5 eV": 26, "2 eV": 24, "3 eV": 15, "5 eV": 8.7}, "colour_CIELAB": {"L*": 78, "a*": 1, "b*": 5, "C*": 5}, "sunlight_absorbed_by_an_opaque_piece_percent": 45, "daylight_through_a_10_nm_film_percent": 22, "absorption_of_a_small_sphere_in_water_um2_per_um3": {"400 to 700 nm": 14, "700 to 1350 nm": 4.7}, "mean_interband_ε2_from_800_to_2500_nm": 41}, "structure": {"origin_choice": 2, "cell": {"a": 11.536}, "sites": [["Ta", "48f", 0.4359, 0.125, 0.125], ["Co", "16c", 0, 0, 0], ["Al", "32e", 0.2065, 0.2065, 0.2065], ["C", "16d", 0.5, 0.5, 0.5]], "relaxed_in": "r²SCAN", "starting_structure": "a calculated one from the Materials Project"}, "ground_state": {"method": "r²SCAN", "program": "dft", "energy_above_hull_meV_per_atom": 0, "magnetic_order": "none"}, "notes_on_the_results": {"notes": ["The mean ε₁ first rises through zero at 0.30 eV, but with an ε₂ of 88 that is too damped to count as a plasmon. The lowest zero that is sharp, or has little loss, is the plasmon at 20.54 eV.", "Up to 8 eV, the mean ε₂ of the transitions between bands has a local peak of 11 at 6.8 eV. It is already over 1 at 0.3 eV, the lowest energy that is looked at, so no onset is given. A clear window, in which it stays under 1 just above the plasmon, is looked for only where the plasmon lies under 5 eV.", "Between 0.5 and 5 eV, a small sphere of it in water absorbs with its most prominent peak at 3.45 eV, where its cross-section for each volume is 31 μm² per μm³ and ε is 0.42 + 10i. By 5 eV that cross-section has risen further, to 46. The sphere's plasmon needs ε₁ near −3.5 and a small ε₂."]}, "run_times": {"this_property": ["r²SCAN single point with independent-particle optics (28 atoms, 6×6×6 k-mesh, 199 empty bands): 20 min on 4 vCPUs (AMD EPYC)."]}}